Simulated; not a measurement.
{"step": "H2* + Br* → HBr* + H*", "face": "W(110)", "about": "Part of a network of reactions for the thermal atomic layer deposition of W on itself. The slab was cut from the crystal at rev-vdW-DF2's lattice (a = 3.172 Å), and is 6.7 Å thick, with its lowest 50% of atoms held. In rev-vdW-DF2's tests of this slab with Cl, CO and an adatom, a finer k-mesh than the energies' moved an energy of adsorption by up to 0.04 eV (2.1%), a wider cell (where the site was the same) by 0.010 eV (0.5%), and more held layers by 0.02 eV (0.8%), where the percentages are of those energies' mean size.", "method": "Plane-wave PAW DFT in our DFT code. rev-vdW-DF2 made the structures and vibrations, from starts that learned potentials proposed, and r²SCAN+rVV10, optB88-vdW and RPBE are single points on those structures. optB88-vdW is close kin to rev-vdW-DF2, so their agreement shows little, and RPBE has no dispersion, so it binds large fragments too weakly. A star marks what is adsorbed. Each fragment is alone in its cell on a clean face, where a film that grows is crowded and rough. Energies are electronic, with no zero-point energy unless they say so. The slab is W64, with its lowest 32 atoms held, in a cell of 1.14 nm² by 25 Å, with a dipole correction. Its k-mesh is 3×3 for structures and 3×3 for energies, which are extrapolated from a Gaussian smearing of 0.2 eV. Each energy had a search for lower electronic states. rev-vdW-DF2's also tested for a magnet, and the other methods have spin only where it found one. Reactants and products are each at their lowest found, and apart, from runs that aren't among those timed here. For a metal complex that any cycle doses, a whole silane, H2, O2, O3 and N2O, that is only among the forms in which it lands from the gas.", "search": "The learned potential PET-MAD began 36 scans and 80 guesses with the bonds half made, and refined the lowest.", "known_errors": ["Against 9 binding energies of H, O and small molecules on Ru, Rh and Ir, derived from measurements, the mean absolute error was 0.33 eV (29% of the mean size) in rev-vdW-DF2, 0.49 (43%) in r²SCAN+rVV10, 0.33 (29%) in optB88-vdW and 0.29 (25%) in RPBE. In rev-vdW-DF2, all of them were too strong. RPBE's error is mostly that of NH₃ and two alkanes, which it binds too weakly or not at all. In rev-vdW-DF2, 7 differences between them of over 0.2 eV (0.61 on average) were 25% off, and 100% had the right sign. So rev-vdW-DF2 missed our pass mark (0.2 eV and 25%, with differences under 50% off and 85% right in sign). Trends between faces are barely tested. No measured case had a halogen, a precursor or a large ligand, or was on Mo or a compound.", "A random 162 steps were searched again on PET-MAD alone, about three times as hard and from another seed. In rev-vdW-DF2 its top was over 0.1 eV lower (about 14% of a typical barrier) in 24, and that much higher in 11. Only 10 of the lower ones were converged saddles that lead to the products, and those were at most 0.5 eV lower.", "As a test of the program alone, VASP made r²SCAN+rVV10 single points on the same structures for 1099 steps of smaller fragments without spin. Its barriers differed from our DFT code's by a mean 0.004 eV (0.6% of their mean size), and by at most 0.03."], "outcome": "Its barrier is unknown, which doesn't show that the step is slow. The search with the potential found no path from these reactants to these products.", "reaction_energy_eV": {"rev-vdW-DF2": 1.47, "r²SCAN+rVV10": 1.59, "optB88-vdW": 1.45, "RPBE": 1.33, "range": "0.26 eV, 18% of their mean size (0.14 eV without RPBE)", "signs": "agree"}, "run_times": ["a search for a fragment's poses with the learned potential PET-MAD (66 atoms): 167 s on 16 vCPUs (AMD EPYC).", "a search for a step's saddles with the learned potential PET-MAD (67 atoms): 635 s on 16 vCPUs (AMD EPYC)."]}